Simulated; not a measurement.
{"formula": "C4H8F4O2Te", "space_group": "C2/c", "property": "effective masses", "method": {"name": "r²SCAN+rVV10 without spin–orbit coupling or phonons, as the bare bands' conductivity masses, averaged over each edge's carriers at 300 K", "program": "The DFT code and BoltzTraP2 26.3.1", "known_error": "We have no test on crystals of molecules or on bands as narrow as its electrons', whose masses depend strongly on the functional, and whose real carriers often hop as small polarons."}, "notes": ["A carrier's mass is the harmonic mean over directions.", "The distance to the next band is the least at one k-point, among the states within 0.1 eV of the edge.", "Spin–orbit coupling on its heavy atoms can change the masses markedly.", "Coordinates of k are in the reciprocal axes of the conventional cell.", "The remaining notes are on the crystal's structure and ground state.", "In a crystal of molecules, the gap in r²SCAN+rVV10 was typically 35 to 45% narrower than by G₀W₀ in our tests.", "With spin–orbit coupling a gap in r²SCAN+rVV10 is usually too narrow, so it needn't be nearer the real one than the gap without."], "structure": {"cell": {"a": 15.047, "b": 6.783, "c": 7.876, "beta": 117.8}, "sites": [["C", "8f", 0.1527, 0.1744, 0.4275], ["C", "8f", 0.2429, 0.072, 0.5831], ["H", "8f", 0.0863, 0.1492, 0.4467], ["H", "8f", 0.1386, 0.1228, 0.2856], ["H", "8f", 0.2329, 0.0873, 0.0706], ["H", "8f", 0.2439, 0.3807, 0.2741], ["O", "8f", 0.1698, 0.3838, 0.4393], ["Te", "4e", 0, 0.5769, 0.25], ["F", "8f", 0.0551, 0.3428, 0.0235], ["F", "8f", 0.0964, 0.2349, 0.7666]], "relaxed_in": "r²SCAN+rVV10", "starting_structure": "a measured one from the Crystallography Open Database"}, "values": {"electron_mass_mₑ": 20, "electron_masses_by_direction_mₑ": {"at 21° from the normal to the ab plane": 14, "along [10−1]": 17, "along b": 50}, "electron_density_of_states_mass_mₑ": 21, "effective_density_of_conduction_states_at_300_K_per_cm3": 2.4e+21, "conduction_bottom_at": "near k = (1.2, 0.2, −0.31)", "distance_to_the_next_conduction_band_eV": 0.0, "hole_mass_mₑ": 2.2, "hole_masses_by_direction_mₑ": {"at 24° from [101]": 1.6, "at 14° from [10−1]": 1.9, "along b": 4.2}, "hole_density_of_states_mass_mₑ": 2.3, "effective_density_of_valence_states_at_300_K_per_cm3": 8.5e+19, "valence_top_at": "zone-boundary point k = (1, 0, 0)", "distance_to_the_next_valence_band_eV": 0.53}, "ground_state": {"method": "r²SCAN+rVV10", "program": "dft", "energy_above_hull_meV_per_atom": 214, "magnetic_order": "none"}, "notes_on_the_results": {"notes": ["The remaining notes are on the crystal's structure and ground state.", "Its volume ends 6% smaller than in the measured structure from which it began. The calculation leaves out thermal and zero-point expansion."]}, "run_times": {"this_property": ["r²SCAN+rVV10 single point with band energies, 6 runs (38 atoms, 36 k-points): from 7 s (bands at 1 k-point) to 50 s (bands at 320 k-points) on 16 vCPUs (Intel Xeon), summing to 2.7 min.", "BoltzTraP2, band interpolation and Boltzmann transport (38 atoms, 4 bands, 361 irreducible k-points): 3 s on 4 vCPUs (Intel Xeon).", "Together these used 43 vCPU-minutes."]}}